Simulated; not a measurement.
{"formula": "Mn3Pd4Al", "space_group": "I4/mmm", "property": "relaxed structure and formation energy", "method": {"name": "r²SCAN", "program": "dft", "known_error": "On magnetic metals in our tests, it missed measured formation enthalpies by 0.08 eV per atom and volumes by 2% on average. Its competing phases and elements may have used any of our builds. Put on one zero, their energies agreed within 0.13 meV per atom in nine of ten, but about one magnetic run in fifty ended in another state."}, "notes": ["A learned potential took the relaxation's first steps, and DFT finished it. No distortion of lower symmetry was looked for, except any that an order of spins or orbitals brings, so the crystal may be unstable against one.", "The hull is built from a list of measured and predicted phases of these elements, in the same method. Most of those were relaxed by a learned potential and then loosely by DFT, which in a few left the potential's cell as it was.", "In our tests the cohesive energies of 22 transition metals missed by 0.4 eV per atom on average, and a compound carries its elements' errors in proportion.", "The states at the Fermi level are averaged over about 0.1 eV.", "A label such as Mn1 counts that element's sites, in the structure's order.", "The formation energy is relative to antiferromagnetic δ-Mn (lower in r²SCAN than its usual form), fcc Pd (ferromagnetic in r²SCAN, unlike the real metal; the moments lower that metal by about 10 meV per Pd atom) and fcc Al.", "Our list of phases has no other structure of this formula, so none was compared.", "r²SCAN can give a metal moments that are too large, or that the real one lacks, and can choose the wrong order.", "r²SCAN's large moments on Mn made several metals' volumes over 5% too large in our tests."], "caution": "Some of these results are doubtful; see the notes after them.", "values": {"formation_energy_eV_per_atom": -0.612, "energy_above_hull_meV_per_atom": 28, "cohesive_energy_eV_per_atom": 4.32, "band_gap_eV": 0.0, "states_at_fermi_level_per_eV_per_atom": 0.3, "unenhanced_sommerfeld_coefficient_mJ_per_K2_per_mol_of_atoms": 0.71, "density_g_per_cm3": 8.73, "volume_Å3_per_atom": 14.68, "magnetic_order": "ferrimagnetic", "kind_of_order_is_decided_in_this_method": false, "net_moment_μB_per_formula_unit": 4.54, "dimensions_of_bonding": 3, "is_polar": false, "nearest_neighbours_Å": {"Mn–Pd": 2.66, "Pd–Al": 2.66}, "neighbours": {"Mn1": "8 Pd at 2.66 Å and 4 Al at 2.87 Å [cuboctahedron]", "Mn2": "8 Pd at 2.74 Å and 4 Mn at 2.87 Å [cuboctahedron]", "Pd": "6 Mn (2 at 2.66 and 4 at 2.74 Å), 2 Al at 2.66 Å and 4 Pd at 2.87 Å [cuboctahedron]", "Al": "8 Pd at 2.66 Å and 4 Mn at 2.87 Å [cuboctahedron]"}, "lowest_mixture_of_other_formulas": [{"formula": "MnPd", "space_group": "P4/mmm", "share_of_atoms": 0.75, "formation_energy_eV_per_atom": -0.544, "structure_is_from": "the Materials Project"}, {"formula": "PdAl", "space_group": "P2_13", "share_of_atoms": 0.25, "formation_energy_eV_per_atom": -0.926, "structure_is_from": "the Materials Project"}], "energy_above_that_mixture_meV_per_atom": 28}, "structure": {"cell": {"a": 4.059, "c": 14.254}, "sites": [["Mn", "2a", 0, 0, 0], ["Mn", "4e", 0, 0, 0.2503], ["Pd", "8g", 0, 0.5, 0.1207], ["Al", "2b", 0, 0, 0.5]], "relaxed_in": "r²SCAN", "before_relaxation": {"source": "a calculated one from the Alexandria database", "space_group": "I4/mmm", "cell": {"a": 4.211, "c": 13.49}, "sites": [["Mn", "2a", 0, 0, 0], ["Mn", "4e", 0, 0, 0.2501], ["Pd", "8g", 0, 0.5, 0.1213], ["Al", "2b", 0, 0, 0.5]]}}, "notes_on_the_results": {"notes": ["The magnetic order is undecided, since most of the net moment is that of Mn spins, alone or in chains or layers, on which the other spins' couplings largely cancel, and no order was obtained that differs only in that these alternate.", "In its magnetic order, a distortion shifts atoms by up to 0.02 Å, which is averaged out in the structure that is given."]}, "run_times": {"relaxation_and_ground_state": ["The learned potential PET-OMat, first guess at the structure, which DFT may not use (8 atoms): 11 s on 4 vCPUs (Intel Xeon).", "r²SCAN single point, 17 runs (spin-polarised): from 8 s (8 atoms, 72 k-points) to 29 s (8 atoms, 784 k-points) on 4 vCPUs (AMD EPYC), summing to 4.8 min.", "r²SCAN single point, 6 runs (16 atoms, spin-polarised): from 11 s (392 k-points) to 23 s (288 k-points, light settings) on 16 vCPUs (AMD EPYC), summing to 89 s.", "r²SCAN relaxation, 6 runs (spin-polarised): from 12 s (16 atoms, 160 k-points, 3 steps) to 41 s (16 atoms, 200 k-points, 11 steps) on 16 vCPUs (AMD EPYC), summing to 1.8 min.", "r²SCAN single point with band energies (8 atoms, 784 k-points, bands at 172 k-points, spin-polarised): 20 s on 16 vCPUs (AMD EPYC).", "Together these used 78 vCPU-minutes."]}}